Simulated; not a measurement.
{"formula": "Sr2AgCuS2F2", "space_group": "P-4m2", "property": "Raman spectrum", "method": {"name": "harmonic modes at Γ, from force constants, Born charges and Raman tensors by perturbation theory in r²SCAN, with Placzek's formula for a powder's areas at 532 nm and 300 K, off resonance", "program": "The DFT code, with our own scripts for the modes, their symmetries and their areas", "known_error": "In our tests on 40 insulators, half of 110 measured Raman lines were met within 1.4%, and nine in ten within 7%; none of those crystals had an imaginary mode at Γ."}, "notes": ["Strongest means of largest area. Widths aren't calculated, and a narrow line may stand taller.", "A mode whose frequency is imaginary or zero has no Raman strength.", "Only a few kinds of bond are examined in naming a mode's motion, so it may also stretch others.", "A negative frequency is an imaginary one.", "Copper's filled 3d levels lie too high in r²SCAN, which often makes the gap far too narrow, so the electrons' response may be several times too large.", "Stability away from Γ wasn't calculated.", "The remaining notes are on the crystal's structure and ground state.", "r²SCAN puts Cu's and Ag's filled d levels too high, so such a compound's gap is typically 0.6 to 1.1 eV too narrow, and can close."], "caution": "Some of these results are doubtful; see the notes after them.", "values": {"lines_allowed_by_symmetry": 14, "strongest_line_cm-1": null, "strongest_line_percent_of_area": null, "strongest_line_efficiency_1e-9_per_cm_per_sr": null, "total_efficiency_1e-9_per_cm_per_sr": null, "lines": [{"frequency_cm-1": -66, "symmetry": "E", "area_percent_of_strongest": null, "kinetic_energy_and_motion": "S 37%, Cu 28%, Ag 20%"}, {"frequency_cm-1": 28, "symmetry": "B2", "area_percent_of_strongest": null, "kinetic_energy_and_motion": "Cu 76%, Ag 20%"}, {"frequency_cm-1": 86, "symmetry": "E", "area_percent_of_strongest": null, "kinetic_energy_and_motion": "Cu 55%, Ag 33%"}, {"frequency_cm-1": 100, "symmetry": "E", "area_percent_of_strongest": null, "kinetic_energy_and_motion": "Sr 51%, S 30%"}, {"frequency_cm-1": 103, "symmetry": "B2", "area_percent_of_strongest": null, "kinetic_energy_and_motion": "Sr 45%, Ag 37%"}, {"frequency_cm-1": 119, "symmetry": "E", "area_percent_of_strongest": null, "kinetic_energy_and_motion": "Sr 73%, S 22%"}, {"frequency_cm-1": 175, "symmetry": "A1", "area_percent_of_strongest": null, "kinetic_energy_and_motion": "Sr 92%"}, {"frequency_cm-1": 178, "symmetry": "B2", "area_percent_of_strongest": null, "kinetic_energy_and_motion": "S 65%, Ag 18%; stretches Ag–S"}, {"frequency_cm-1": 227, "symmetry": "E", "area_percent_of_strongest": null, "kinetic_energy_and_motion": "S 87%; stretches Ag–S"}, {"frequency_cm-1": 237, "symmetry": "E", "area_percent_of_strongest": null, "kinetic_energy_and_motion": "F 82%, Sr 16%; stretches Sr–F"}, {"frequency_cm-1": 238, "symmetry": "B2", "area_percent_of_strongest": null, "kinetic_energy_and_motion": "F 100%; stretches Sr–F"}, {"frequency_cm-1": 265, "symmetry": "A1", "area_percent_of_strongest": null, "kinetic_energy_and_motion": "S 92%; stretches Ag–S"}, {"frequency_cm-1": 314, "symmetry": "E", "area_percent_of_strongest": null, "kinetic_energy_and_motion": "F 97%; stretches Sr–F"}, {"frequency_cm-1": 320, "symmetry": "B2", "area_percent_of_strongest": null, "kinetic_energy_and_motion": "F 76%; stretches Sr–F"}], "optical_modes_by_where_symmetry_allows_them": {"Raman": "2A1", "Raman and infrared": "5B2 + 7E"}, "mean_electronic_permittivity": 4.75}, "structure": {"cell": {"a": 4.007, "c": 8.908}, "sites": [["Ag", "1a", 0, 0, 0], ["Sr", "2g", 0, 0.5, 0.3386], ["Cu", "1b", 0.5, 0.5, 0], ["S", "2g", 0, 0.5, 0.8206], ["F", "1c", 0.5, 0.5, 0.5], ["F", "1d", 0, 0, 0.5]], "relaxed_in": "r²SCAN", "starting_structure": "a calculated one from the Open Quantum Materials Database"}, "ground_state": {"method": "r²SCAN", "program": "dft", "energy_above_hull_meV_per_atom": 34, "magnetic_order": "none"}, "notes_on_the_results": {"notes": ["Its lines under 50 cm⁻¹ aren't counted among the strongest, in the shares or in the efficiencies. They lie close to the laser's own line, and their areas go nearly as the inverse square of an unsure frequency. As calculated, and in percent of the strongest line above 50 cm⁻¹, the area is 2305 at 28 cm⁻¹.", "By the unsettled areas, the line of largest area above 50 cm⁻¹, at 86 cm⁻¹ and of symmetry E, has an efficiency of 110 × 10⁻⁹ per cm and steradian, and 26% of the area of all the transverse lines above 50 cm⁻¹. Together, they have 422 × 10⁻⁹ per cm and steradian.", "The line at 265 cm⁻¹ is 91% as strong as the strongest, so a small error could make them change places.", "No strongest line or area counts as a value, since the structure is unstable as calculated.", "For the three strongest lines above 50 cm⁻¹ by the unsettled areas, the sites with at least 15% of the kinetic energy are: Cu (55%) and Ag (33%) in the E line at 86 cm⁻¹; S (92%) in the A1 line at 265 cm⁻¹; F1 (50%) and F2 (50%) in the B2 line at 238 cm⁻¹. An element's sites are numbered in the structure's order.", "With a least direct gap of only 1.69 eV in r²SCAN, the Raman strengths are rough, and in our test a gap of 1.2 eV gave ZnO the wrong strongest line. They grow fast as a gap narrows, so any error in the gap shows in them, and a laser of 2.33 eV that is near the real gap, or above it, gives other strengths, by resonance.", "An imaginary frequency means that in r²SCAN the crystal would distort along that vibration. Moving the atoms along the vibration at 66i cm⁻¹ would lower the space group to Pm or C2, or further, depending on how its components are combined.", "Polar modes are given at their transverse frequencies, with only the Raman area that is scattered within about 15 cm⁻¹ of those. Their longitudinal and oblique waves scatter at other frequencies, up to 389 cm⁻¹, and are left out of the lines, the total and the shares."]}, "run_times": {"this_property": ["r²SCAN DFPT Γ-point phonons, permittivity and Born charges with their ground state (8 atoms, 100 k-points, further k-points of its own for the field's response): 17 s on 16 vCPUs (AMD EPYC).", "r²SCAN DFPT Raman tensors and χ⁽²⁾ with their ground state (8 atoms, 108 k-points, 500-point k-mesh for the density and further k-points of its own for the field's response): 73 s on 16 vCPUs (AMD EPYC).", "Together these used 24 vCPU-minutes."]}}